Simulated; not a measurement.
{"formula": "Al3O3N", "space_group": "R-3m", "property": "point defect", "of": {"defect": "interstitial O"}, "method": {"name": "HSE06 supercell at one k-point, with the atoms held where r²SCAN left them after a search in PBEsol, and corrected for its size", "program": "VASP 6.6.1, with our DFT code for the band gap and the permittivities, and pydefect 0.10.1 for the correction"}, "notes": ["Charges from +2 to −2 were calculated, in a supercell of 84 atoms whose images lie 9.8 Å apart. There, at one mean-value k-point, away from Γ, VASP relaxed 19 defect structures with PBEsol, and then, with r²SCAN, the best at each charge that the defect held. A relaxation stops, often at its first step in the second functional, once it is predicted to gain under 4 meV more in the first or 8 meV in the second, and that gain is counted. One that runs out of steps may have up to 50 meV left. The size correction (after Kumagai and Oba) uses a static permittivity of 9.6 to 10.2 by axis.", "Each charge's spin was chosen at a k-point that splits degenerate levels, and in PBEsol unless another came close there, so a higher one may be the true one. Only its likeliest places were calculated, so a lower one may have been missed. Only the nearest neighbours are listed, so longer bonds may be left out.", "The remaining notes are on the crystal's structure and ground state.", "The gap in r²SCAN is typically 20 to 30% too narrow, by our tests."], "caution": "Some of these results are doubtful; see the notes after them.", "values": {"host_band_gap_eV": 5.85, "stable_charges": [1, 0, -2], "transition_levels": [{"charges": "+1/0", "above_valence_band_eV": 1.85, "below_conduction_band_eV": 4.01}, {"charges": "0/-2", "above_valence_band_eV": 2.5, "below_conduction_band_eV": 3.35}]}, "structure": {"cell": {"a": 5.617, "c": 13.954}, "sites": [["Al", "3a", 0, 0, 0], ["Al", "6c", 0, 0, 0.3675], ["Al", "9d", 0.5, 0, 0.5], ["O", "18h", 0.1579, 0.8421, 0.0826], ["N", "6c", 0, 0, 0.2376]], "relaxed_in": "r²SCAN", "starting_structure": "a calculated one from the Materials Project"}, "ground_state": {"method": "r²SCAN", "program": "our DFT code", "energy_above_hull_meV_per_atom": 57, "magnetic_order": "none"}, "notes_on_the_results": {"notes": ["VASP then ran HSE06 on five of the defect's structures and on the perfect cell, with the atoms held. Those are the states that were stable in r²SCAN or might become so, and the hybrid hasn't tested any other charge. The valence-band top is the perfect cell's highest level, moved by r²SCAN's step from its k-point to the true top, and the gap of 5.9 eV is HSE06's by our DFT code.", "As the Fermi level rises through the gap, the defect's charge goes from +1 to 0, then −2. (+1/0) lies 1.85 eV above the valence-band top and 4.01 eV below the conduction-band bottom. (0/−2) lies 2.50 eV above the valence-band top and 3.35 eV below the conduction-band bottom. It takes more than one electron at once (negative U), and there the charge −1 lies 0.53 eV higher.", "Counting from the valence-band top, the study from r²SCAN's energies, in the same gap, has (+2/+1) at 0.19 eV; (+1/0) at 2.01 eV; (0/−2) at 2.54 eV.", "At a charge of −2, it has 3 Al at 1.75 to 1.93 Å and 1 O at 2.12 Å. At a charge of 0, it has 1 N at 1.45 Å, and one N atom has moved 0.7 Å away from it. At a charge of +1, with one unpaired electron and 67% of the atoms' spin on one N, it has 1 N at 1.36 Å, and one N atom has moved 0.7 Å away from it.", "At a charge of +2, HSE06 leaves a force of 1.9 eV/Å, net of any in the perfect cell, on an atom of a localised state that misses being stable by 0.42 eV, so that state might gain up to some tenths of an eV by relaxing.", "HSE06 often makes so wide a gap too narrow, by a few tenths of an eV or, in the widest, by over 2 eV, so levels may lie further from one edge or both than is given, and one just inside the true gap may be missed.", "Another form of this crystal is 4 meV per atom lower, so this one may be unstable to a distortion that this supercell can't hold."], "on_the_method": {"known_error": "This sort of defect wasn't checked systematically, but donors' levels deeper than 0.1 eV were 0.3 eV from measured ones on average, and anion vacancies' 0.5 eV."}}, "run_times": {"this_property": ["Our DFT code, r²SCAN single point (14 atoms, 4×4×4 k-mesh): 5 s on 4 vCPUs (AMD EPYC).", "Our DFT code, HSE06 single point (14 atoms, 50 k-points): 9 s on 16 vCPUs (AMD EPYC).", "Our DFT code, r²SCAN single point with band energies (14 atoms, 5×5×5 k-mesh, bands at 4 k-points): 9 s on 4 vCPUs (AMD EPYC).", "Our DFT code, r²SCAN DFPT Γ-point phonons, permittivity and Born charges with their ground state (14 atoms, 4×4×4 k-mesh, further k-points of its own for the field's response): 13 s on 16 vCPUs (AMD EPYC).", "pydefect, finite-size charge corrections, 20 runs: 2 to 8 s each on 4 vCPUs, summing to 90 s.", "Its runs, timed or not, include those on the perfect crystal, and the semilocal search for the defect's structures."]}}